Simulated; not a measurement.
{"formula": "ThNi2P2", "space_group": "Pnma", "property": "relaxed structure and formation energy", "method": {"name": "r²SCAN", "program": "our DFT code", "known_error": "On compounds other than oxides and halides in our tests, it missed measured formation enthalpies by 0.06 eV per atom and volumes by 1.6% on average. Its competing phases and elements may have used any of our builds. Put on one zero, their energies agreed within 0.13 meV per atom in nine of ten, but about one magnetic run in fifty ended in another state."}, "notes": ["A learned potential took the relaxation's first steps, and DFT finished it. No distortion of lower symmetry was looked for, except any that an order of spins or orbitals brings, so the crystal may be unstable against one.", "The values with spin–orbit coupling rest on a further run, with no atom moved. All the others leave it out. In our tests on ThN and ThTe, the coupling raised the formation energy by 0.01 eV per atom in our DFT code, but by 0.06 and 0.03 in VASP.", "The hull is built from a list of measured and predicted phases of these elements, in the same method. Most of those were relaxed by a learned potential and then loosely by DFT, which in a few left the potential's cell as it was.", "In our tests the cohesive energies of 22 transition metals missed by 0.4 eV per atom on average, and a compound carries its elements' errors in proportion.", "In our tests the cohesive energies of Th to Cm missed by up to 1 eV per atom.", "The states at the Fermi level are averaged over about 0.1 eV.", "A label such as Ni1 counts that element's sites, in the structure's order.", "The formation energy is relative to fcc Th, ferromagnetic fcc Ni and black P (measured enthalpies usually start from red P or else from white P, which lies higher).", "Thorium has no stable isotope, so this crystal is radioactive."], "structure": {"cell": {"a": 8.335, "b": 3.902, "c": 9.744}, "sites": [["Th", "4c", 0.2414, 0.25, 0.1698], ["Ni", "4c", 0.0421, 0.25, 0.8794], ["Ni", "4c", 0.0824, 0.25, 0.4508], ["P", "4c", 0.3536, 0.25, 0.4501], ["P", "4c", 0.4731, 0.25, 0.8384]], "relaxed_in": "r²SCAN", "before_relaxation": {"source": "a calculated one from the Materials Project", "space_group": "Pnma", "cell": {"a": 8.296, "b": 3.909, "c": 9.759}, "sites": [["Th", "4c", 0.2399, 0.25, 0.1697], ["Ni", "4c", 0.0437, 0.25, 0.8778], ["Ni", "4c", 0.0827, 0.25, 0.4512], ["P", "4c", 0.3549, 0.25, 0.45], ["P", "4c", 0.473, 0.25, 0.8391]]}}, "values": {"formation_energy_eV_per_atom": -1.119, "energy_above_hull_meV_per_atom": 0, "cohesive_energy_eV_per_atom": 5.52, "band_gap_eV": 0.0, "states_at_fermi_level_per_eV_per_atom": 0.48, "unenhanced_sommerfeld_coefficient_mJ_per_K2_per_mol_of_atoms": 1.14, "density_g_per_cm3": 8.62, "volume_Å3_per_atom": 15.85, "magnetic_order": "none", "formation_energy_with_spin_orbit_eV_per_atom": -1.116, "band_gap_with_spin_orbit_eV": 0.0, "states_at_fermi_level_with_spin_orbit_per_eV_per_atom": 0.48, "dimensions_of_bonding": 3, "is_polar": false, "nearest_neighbours_Å": {"Ni–P": 2.2, "Th–P": 2.89}, "neighbours": {"Th": "8 P at 2.89 to 3.44 Å, 9 Ni at 3.04 to 3.35 Å and 2 Th at 3.90 Å [1 more P at 3.76 Å]", "Ni1": "4 P (1 at 2.20, 2 at 2.24 and 1 at 2.29 Å), 5 Th (2 at 3.10, 1 at 3.28 and 2 at 3.35 Å) and 2 Ni at 3.13 Å", "Ni2": "4 P (1 at 2.25, 1 at 2.26 and 2 at 2.28 Å), 2 Ni at 2.57 Å and 4 Th (1 at 3.04, 1 at 3.08 and 2 at 3.24 Å) [NiP₄ tetrahedron, angles 102 to 117°]", "P1": "4 Ni (2 at 2.24, 1 at 2.26 and 1 at 2.29 Å) and 3 Th (1 at 2.89 and 2 at 3.00 Å)", "P2": "4 Ni (1 at 2.20, 1 at 2.25 and 2 at 2.28 Å) and 4 Th (2 at 3.08 and 2 at 3.12 Å)"}, "lowest_mixture_of_other_formulas": [{"formula": "ThNi5P3", "space_group": "Cmcm", "share_of_atoms": 0.72, "formation_energy_eV_per_atom": -0.843, "structure_is_from": "Alexandria"}, {"formula": "Th3P4", "space_group": "I-43d", "share_of_atoms": 0.28, "formation_energy_eV_per_atom": -1.63, "structure_is_from": "the Materials Project"}], "energy_above_that_mixture_meV_per_atom": -56}, "notes_on_the_results": {"notes": ["Through its 8 P, Th shares faces with 4 Th and 4 Ni, edges with 2 Th and 5 Ni, and corners with 8 Th and 10 Ni. Through its 4 P, Ni1 shares faces with 3 Th, edges with 2 Th and 2 Ni, and corners with 3 Th and 8 Ni (Ni–P–Ni 113 to 141°). Through its 4 P, Ni2 shares a face with 1 Th, edges with 3 Th and 2 Ni, and corners with 7 Th and 8 Ni (Ni–P–Ni 113 to 141°).", "Learned potentials relaxed some other structures of this formula and put them higher, and DFT didn't calculate them, so one may still be lower. The nearest are in space groups P4/nmm and I4/mmm, and are estimated to lie about 40 and 85 meV per atom higher.", "The relaxed crystal is itself among the listed phases, one from the Materials Project, and the Materials Project or the COD lists a sample in its space group.", "No lower state came from starting with parallel or opposed spins."]}, "run_times": {"relaxation_and_ground_state": ["Our DFT code, r²SCAN single point, 4 runs (20 atoms): from 12 s (108 k-points, light settings) to 69 s (288 k-points) on 4 vCPUs (Intel Xeon), summing to 2.4 min.", "Our DFT code, r²SCAN single point, 7 runs (20 atoms, 108 k-points, spin-polarised, light settings): 8 to 22 s each on 16 vCPUs (AMD EPYC), summing to 96 s.", "Our DFT code, r²SCAN relaxation (20 atoms, 126 k-points, 6 steps): 29 s on 16 vCPUs (Intel Xeon).", "Our DFT code, r²SCAN single point with band energies (20 atoms, 144 k-points, bands at 156 k-points): 1.9 min on 4 vCPUs (Intel Xeon).", "Our DFT code, r²SCAN single point with density of states (20 atoms, 72 k-points, 576-point k-mesh for the density of states): 17 s on 16 vCPUs (AMD EPYC).", "Our DFT code, r²SCAN+SOC single point with density of states (20 atoms, 72 k-points, 576-point k-mesh for the density of states): 82 s on 16 vCPUs (AMD EPYC).", "Together these used 77 vCPU-minutes."]}}